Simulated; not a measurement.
{"formula": "Fr2HfS3", "space_group": "Cmcm", "property": "refractive index and optical absorption", "method": {"name": "r²SCAN+rVV10 by independent particles, moved to HSE06's gap, without excitons, local fields, phonons or spin–orbit coupling", "program": "dft", "known_error": "In our tests on 54 crystals with direct gaps over 1.2 eV, it missed the refractive index measured below the gap by 3% on average, while Abbe numbers were about a quarter too high, and absorption near the edge was often only half the measured."}, "notes": ["The onsets share the error of HSE06's gap. In our tests on 150 semiconductors to which it gave 1 to 4 eV, HSE06 missed the measured gap by 0.3 eV on average, and was up to about 1 eV too narrow in ionic ones.", "Coordinates of k are in the reciprocal axes of the conventional cell.", "The remaining notes are on the crystal's structure and ground state.", "Nearly all the compounds of Fr from which the hull is built are copies of like elements' compounds, so a missing competing phase is likelier than usual.", "The gap in r²SCAN+rVV10 is typically 20 to 30% too narrow, by our tests."], "values": {"refractive_index_at_long_wavelengths": 2.1, "electronic_permittivity": 4.42, "refractive_index_at_589_nm": 2.21, "refractive_index_at_589_nm_by_polarisation": {"along a": 2.14, "along b": 2.17, "along c": 2.31}, "birefringence_at_long_wavelengths": 0.099, "birefringence_at_589_nm": 0.169, "abbe_number": 12, "onset_of_direct_absorption_at_1_per_μm_eV": 2.99, "onset_above_band_gap_eV": 0.0, "onset_of_direct_absorption_at_10_per_μm_eV": 3.09, "direct_absorption_at_589_nm_per_μm": 0, "efficiency_of_an_ideal_solar_cell_0.5_μm_thick_by_direct_absorption_percent": 4.6}, "structure": {"cell": {"a": 12.937, "b": 9.263, "c": 6.813}, "sites": [["Fr", "8g", 0.1561, 0.1577, 0.25], ["Hf", "4c", 0, 0.5793, 0.25], ["S", "4c", 0, 0.8327, 0.25], ["S", "8e", 0.3695, 0, 0]], "relaxed_in": "r²SCAN+rVV10", "starting_structure": "a guess, made by putting other elements into another crystal's structure, with its cell estimated from like compounds, by learned potentials and a fit to DFT's volumes"}, "ground_state": {"method": "r²SCAN+rVV10", "program": "dft", "energy_above_hull_meV_per_atom": 0, "magnetic_order": "none"}, "notes_on_the_results": {"notes": ["Every transition is moved up by 0.60 eV, which makes the least direct gap 2.99 eV, as in HSE06. That is also its band gap.", "The transition across r²SCAN+rVV10's least direct gap, at the zone-boundary point k = (1, 0, 0), is allowed: its Kane energy 2|p|²/m is 1.42 eV, as a mean over polarisations (0.00 along a, 0.00 along b and 4.3 along c).", "Some polarisation reaches 1 per μm at 2.99 eV, and at 4.24 eV all of them do, a spread of 1.25 eV. By axis, it is first reached at 3.52 eV along a, 4.24 eV along b and 2.99 eV along c.", "Up to 10 eV, the mean ε₂, smoothed by 0.1 eV, has peaks of 1.5 at 3.2 eV, 5.9 at 5.1 eV and 5.1 at 7.7 eV.", "Sunlight (AM1.5G) offers 1.9 mA/cm² above the band gap of 2.99 eV, of which a film 500 nm thick on a mirror, with no reflection at its front, absorbs 1.9. With only the radiative loss of a perfect absorber with that gap, a film's efficiency would be 4.6%."]}, "run_times": {"this_property": ["HSE06 single point with band energies (12 atoms, 36 k-points, bands at 3 k-points): 28 s on 32 vCPUs (Intel Xeon).", "r²SCAN+rVV10 single point with independent-particle optics, 2 runs (12 atoms, 36 k-points): 33 s (1 k-point for the optics, 35 empty bands) and 14 min (80 empty bands, k·p interpolation between the k-points) on 4 vCPUs (Intel Xeon).", "Together these used 75 vCPU-minutes."]}}